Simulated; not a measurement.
{"formula": "CaZn5Al2", "space_group": "Immm", "property": "optical response and colour of a metal", "method": {"name": "r²SCAN", "program": "dft", "known_error": "In our tests on 21 metals, its reflectance near 633 nm missed the measured one by 4 percentage points in the median, but by 19 to 28 in copper, TiN and AuAl₂, and in an earlier test by 38 in VN."}, "notes": ["The spectrum is that of independent particles, without local fields or spin–orbit coupling. The free electrons' damping isn't calculated, but taken as 0.1 eV. The transitions between bands are smeared by 0.1 eV, and their lifetimes, which would smooth peaks and dips, are left out.", "A reflectance is a flat surface's at normal incidence, and the colour is that of its mirror reflection in daylight. They and ε are means over polarisations. The film is free-standing and has that mean ε, and the sunlight is AM1.5G. The sphere is far smaller than the wavelength, and a value for a range is a mean over photon energy. The dip is the lowest clear local minimum from 390 to 750 nm, and its place is only rough.", "The lowest plasmon is taken as the first energy at which ε₁ rises through zero with an ε₂ under 2, or under 5 if that zero is sharp. The strongest peak of energy loss can lie far higher. Over 8 eV ε₁ often grazes zero, so the plasmon can be many eV wide, and another zero could have counted. Its energy hasn't been tested against measurement."], "values": {"unscreened_plasma_energy_of_free_electrons_eV": 5.83, "least_unscreened_plasma_energy_over_polarisations_eV": 5.06, "polarisation_of_plasmon_and_onset": "along a", "lowest_plasmon_eV": 12.72, "interband_onset_eV": null, "reflectance_percent": {"450 nm": 66, "550 nm": 61, "633 nm": 57, "650 nm": 58}, "permittivity_at_633_nm": {"ε1": -1.8, "ε2": 22}, "dip_in_reflectance": {"wavelength_nm": 630, "reflectance_percent": 57}, "interband_ε2": {"0.5 eV": 55, "0.75 eV": 47, "1 eV": 46, "1.25 eV": 32, "1.5 eV": 26, "2 eV": 23, "3 eV": 18, "5 eV": 4.1}, "plasmonic_quality_−ε1/ε2_at_633_nm": 0.08, "colour_CIELAB": {"L*": 82, "a*": -2, "b*": -4, "C*": 5}, "sunlight_absorbed_by_an_opaque_piece_percent": 32, "daylight_through_a_10_nm_film_percent": 16, "width_of_hyperbolic_range_eV": 0.0, "absorption_of_a_small_sphere_in_water_um2_per_um3": {"400 to 700 nm": 11, "700 to 1350 nm": 4.4}, "mean_interband_ε2_from_800_to_2500_nm": 40}, "structure": {"cell": {"a": 4.026, "b": 7.004, "c": 10.075}, "sites": [["Ca", "2a", 0, 0, 0], ["Zn", "2d", 0.5, 0, 0.5], ["Zn", "8l", 0, 0.1841, 0.3695], ["Al", "4j", 0.5, 0, 0.2514]], "relaxed_in": "r²SCAN", "starting_structure": "a calculated one from the Alexandria database"}, "ground_state": {"method": "r²SCAN", "program": "dft", "energy_above_hull_meV_per_atom": 79, "magnetic_order": "none"}, "notes_on_the_results": {"notes": ["The free electrons' plasma energy is 5.83 eV (6.6 along a, 5.8 along b and 5.1 along c). The plasmon is given for light polarised along a, where the crystal conducts best. With the transitions between bands, the lowest plasmon lies at 12.72 eV, where that polarisation's ε₁ rises through zero and ε₂, with the free electrons' part, is 0.46.", "Up to 8 eV, the mean ε₂ of the transitions between bands has a local peak of 27 at 2.3 eV. For light polarised along a, the ε₂ of the transitions between bands is already over 1 at 0.3 eV, the lowest energy that is looked at, so no onset is given. A clear window, in which it stays under 1 just above the plasmon, is looked for only where the plasmon lies under 5 eV.", "At 633 nm, by axis, ε is −4.4 + 19i along a, 3.8 + 21i along b and −4.9 + 27i along c. Depending on the polarisation, it reflects 58% along a, 52% along b and 62% along c, a contrast of 10 points.", "The absorption of a small sphere of it in water has no strong, clear peak between 0.5 and 5 eV, but rises to 87 μm² per μm³ by 5 eV. The sphere's plasmon needs ε₁ near −3.5 and a small ε₂.", "From 1.86 eV to 2.25 eV, ε₁ is negative for one polarisation and positive for another. But to count as hyperbolic it has to be larger in size than ε₂ in both, and no such range is 0.05 eV wide. Within that stretch it comes nearest at 1.99 eV, where ε is −3.7 + 19i along a, 4.3 + 23i along b and −5.0 + 28i along c."]}, "run_times": {"this_property": ["r²SCAN single point with independent-particle optics (8 atoms, 540 k-points, 270-point k-mesh for the optics, 87 bands, k·p interpolation between the k-points): 72 s on 4 vCPUs (AMD EPYC)."]}}